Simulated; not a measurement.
{"formula": "ErFeO3", "space_group": "Pnma", "property": "dielectric response", "method": {"name": "r²SCAN+U (U = 2.5 eV on Fe) finite displacements for the vibrations and the Born charges, by forces and Berry phases, and HSE06 perturbation theory for the electronic permittivity, at 0 K, in its magnetic order", "program": "our DFT code", "known_error": "In our tests of this method on magnetic insulators in which HSE06 gave a value, most of them with a U, the electronic permittivity was typically 5% from the measured one (12 crystals, whose mean errors reached 10%), and the static one typically 7% (15, many measured at room temperature, whose mean errors reached 21%), but no tested crystal had 4f in the core."}, "notes": ["Perturbation theory here doesn't take r²SCAN with spin, so the electronic permittivity is HSE06's, on the same structure.", "The indices and the reflectance, at normal incidence, hold well below the gap and above the vibrations, and the polarisability is by Clausius and Mossotti's relation. A single permittivity is a mean over directions, and the single index and the reflectance follow from the mean electronic permittivity. The principal indices are listed lowest first, and the birefringence is their spread.", "Tensors have x along a and y in the plane of a and b, and a Born tensor is that of the atom at its site's listed position, with a row for each direction of the field. An element's sites are numbered in the structure's order.", "The listed frequencies are harmonic, at Γ and transverse, with each degenerate set given once. Stability away from Γ wasn't calculated.", "The remaining notes are on the crystal's structure and ground state.", "Er is calculated as trivalent, with its 4f electrons held in the core, so their moment and levels are left out. Its PAW file is pslibrary's, regenerated with an added f projector that was set by agreement with VASP.", "In our tests on oxides, the gap in r²SCAN with a U missed measured ones by 0.5 eV on average, and was about as often too wide as too narrow.", "r²SCAN+U can choose the wrong magnetic order, or give one to a crystal that really has none."], "structure": {"cell": {"a": 5.575, "b": 7.587, "c": 5.23}, "sites": [["Er", "4c", 0.0716, 0.25, 0.4789], ["Fe", "4a", 0, 0, 0], ["O", "4c", 0.4555, 0.25, 0.6194], ["O", "8d", 0.1941, 0.561, 0.6907]], "relaxed_in": "r²SCAN+U (U = 2.5 eV on Fe)", "starting_structure": "a measured one from the Crystallography Open Database"}, "values": {"static_permittivity": 23.6, "electronic_permittivity": 4.95, "ionic_permittivity": 18.7, "refractive_index": 2.22, "principal_refractive_indices": [2.196, 2.224, 2.253], "birefringence": 0.057, "reflectance_below_the_gap": 0.144, "electronic_polarisability_Å3_per_formula_unit": 7.5, "static_permittivity_tensor": [[21.5, 0, 0], [0, 25.8, 0], [0, 0, 23.4]], "electronic_permittivity_tensor": [[5.08, 0, 0], [0, 4.82, 0], [0, 0, 4.95]], "born_charges_e": [{"site": "Er", "mean": 3.81, "tensor": [[3.95, 0, 0.19], [0, 3.54, 0], [0.23, 0, 3.93]]}, {"site": "Fe", "mean": 3.94, "tensor": [[4.07, -0.1, -0.06], [-0.15, 3.88, -0.17], [0.27, 0.29, 3.87]]}, {"site": "O1", "mean": -2.59, "tensor": [[-2.12, 0, -0.44], [0, -3.12, 0], [-0.3, 0, -2.54]]}, {"site": "O2", "mean": -2.58, "tensor": [[-2.95, 0.18, 0.46], [0.19, -2.15, -0.02], [0.46, -0.07, -2.63]]}], "infrared_active_frequencies_cm-1": [102, 115, 150, 168, 177, 197, 241, 259, 264, 287, 301, 314, 324, 339, 350, 362, 365, 424, 447, 502, 529, 530, 536, 549, 566], "permittivity_that_each_adds": [0.05, 0.1, 3.55, 0.04, 1.86, 0.15, 1.98, 1.97, 1.66, 0.96, 0.01, 0.12, 2.7, 0.0, 0.01, 0.46, 1.43, 0.71, 0.45, 0.02, 0.18, 0.02, 0.13, 0.0, 0.09], "other_optical_frequencies_cm-1": [75, 110, 113, 117, 130, 136, 161, 163, 204, 238, 257, 273, 311, 318, 330, 346, 362, 367, 376, 428, 429, 437, 443, 477, 487, 503, 509, 535, 557, 607, 635, 655], "highest_polar_longitudinal_frequency_cm-1": 675}, "measured": ["Measured: highest zone-centre phonon 643 cm⁻¹ (single crystal, 295 K, Raman)."], "ground_state": {"method": "r²SCAN+U", "program": "our DFT code", "energy_above_hull_meV_per_atom": 0, "magnetic_order_without_4f_moments": "antiferromagnetic"}, "notes_on_the_results": {"notes": ["Of the 18.7 that the ions add to the mean permittivity, 3.55 comes from the vibration at 150 cm⁻¹ (kinetic energy 57% O, 26% Er and 17% Fe), 2.70 from that at 324 cm⁻¹ (52% Fe and 47% O) and 1.98 from that at 241 cm⁻¹ (49% O and 49% Fe). The polar vibrations' mean frequency, weighted by what each adds and taken over inverse squares, is 222 cm⁻¹.", "The lowest optical vibration's kinetic energy is 78% Er and 14% O, and the highest one's 100% O.", "The structure's symmetry forbids piezoelectricity.", "For comparison, the crystal was relaxed again and calculated wholly in PBEsol, with a U of 3.5 eV on Fe. Its volume there is 1.0% smaller. Its gap on the k-mesh is then 2.04 eV. That gives a mean electronic permittivity of 6.38 and a static one of 26.7, with the lowest vibration at 70 cm⁻¹. That relaxation, and any run in PBEsol with phonons or Berry phases, count in this record's times, but not in its values."]}, "run_times": {"this_property": ["Our DFT code, r²SCAN+U finite-difference Γ-point phonons with their ground state (20 atoms, 72 k-points, spin-polarised): 11 min on 16 vCPUs (AMD EPYC).", "Our DFT code, r²SCAN+U single point with Berry-phase polarisation, 18 runs (20 atoms, 144 k-points, spin-polarised): 18 to 58 s each on 16 vCPUs (AMD EPYC), summing to 12 min.", "Our DFT code, HSE06 single point (20 atoms, 24 k-points, spin-polarised): 2.9 min on 16 vCPUs (AMD EPYC).", "Our DFT code, HSE06 DFPT permittivity and Born charges with their ground state (20 atoms, 24 k-points, spin-polarised): 11 min on 32 vCPUs (AMD EPYC).", "Our DFT code, PBEsol+U single point (20 atoms, 54 k-points, spin-polarised): 26 s on 4 vCPUs (AMD EPYC).", "Our DFT code, PBEsol+U single point (20 atoms, 200 k-points, spin-polarised): 17 s on 16 vCPUs (AMD EPYC).", "Our DFT code, PBEsol+U relaxation (20 atoms, 54 k-points, spin-polarised, 6 steps): 41 s on 16 vCPUs (AMD EPYC).", "Our DFT code, PBEsol+U single point with band energies, 2 runs (20 atoms, 200 k-points, spin-polarised): 21 s (bands at 10 k-points) and 32 s (bands at 101 k-points) on 16 vCPUs (AMD EPYC).", "Our DFT code, PBEsol+U DFPT Γ-point phonons, permittivity and Born charges with their ground state (20 atoms, 72 k-points, 288-point k-mesh for the field's response in a reduced basis, spin-polarised): 22 min on 16 vCPUs (AMD EPYC).", "Together these used 19 vCPU-hours."]}}